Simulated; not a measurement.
{"formula": "LaCuTa2O7Br", "space_group": "P4/mmm", "property": "relaxed structure and formation energy", "method": {"name": "r²SCAN", "program": "dft", "known_error": "On oxides and halides in our tests, it missed measured formation enthalpies by 0.07 eV per atom and volumes by 1% on average. Its competing phases and elements may have used any of our builds. Put on one zero, their energies agreed within 0.13 meV per atom in nine of ten, but about one magnetic run in fifty ended in another state."}, "notes": ["A learned potential took the relaxation's first steps, and DFT finished it. No distortion of lower symmetry was looked for, except any that an order of spins or orbitals brings, so the crystal may be unstable against one.", "The values with spin–orbit coupling rest on a further run, with no atom moved and the spins started along c. All the others leave it out.", "The hull is built from a list of measured and predicted phases of these elements, in the same method. Most of those were relaxed by a learned potential and then loosely by DFT, which in a few left the potential's cell as it was.", "In our tests the cohesive energies of 22 transition metals missed by 0.4 eV per atom on average, and a compound carries its elements' errors in proportion.", "A label such as O1 counts that element's sites, in the structure's order.", "Our list of phases has no other structure of this formula, so none was compared.", "The relaxed crystal is itself among the listed phases, one from the Materials Project.", "Its gap is called direct or indirect in the zone of the magnetic cell, which is twice as large as the crystal's primitive cell and folds its bands.", "r²SCAN can choose the wrong magnetic order, or give one to a crystal that really has none."], "caution": "Some of these results are doubtful; see the notes after them.", "structure": {"cell": {"a": 3.894, "c": 11.702}, "sites": [["La", "1a", 0, 0, 0], ["Cu", "1d", 0.5, 0.5, 0.5], ["Ta", "2h", 0.5, 0.5, 0.1912], ["O", "1c", 0.5, 0.5, 0], ["O", "2h", 0.5, 0.5, 0.3435], ["O", "4i", 0, 0.5, 0.1552], ["Br", "1b", 0, 0, 0.5]], "relaxed_in": "r²SCAN", "before_relaxation": {"source": "a calculated one from the Materials Project", "space_group": "P4/mmm", "cell": {"a": 3.929, "c": 11.79}, "sites": [["La", "1a", 0, 0, 0], ["Cu", "1d", 0.5, 0.5, 0.5], ["Ta", "2h", 0.5, 0.5, 0.191], ["O", "1c", 0.5, 0.5, 0], ["O", "2h", 0.5, 0.5, 0.3437], ["O", "4i", 0, 0.5, 0.1555], ["Br", "1b", 0, 0, 0.5]]}}, "values": {"formation_energy_eV_per_atom": -2.751, "energy_above_hull_meV_per_atom": 44, "cohesive_energy_eV_per_atom": 6.5, "band_gap_eV": 0.39, "gap_is_direct": false, "least_direct_gap_eV": 0.5, "density_g_per_cm3": 7.08, "volume_Å3_per_atom": 14.78, "magnetic_order": "antiferromagnetic", "kind_of_order_is_decided_in_this_method": true, "net_moment_μB_per_formula_unit": 0.0, "formation_energy_with_spin_orbit_eV_per_atom": -2.749, "band_gap_with_spin_orbit_eV": 0.38, "dimensions_of_bonding": 3, "is_polar": false, "nearest_neighbours_Å": {"Ta–O": 1.78, "Cu–O": 1.83, "La–O": 2.66, "Cu–Br": 2.75}, "neighbours": {"La": "12 O (8 at 2.66 and 4 at 2.75 Å) [LaO₁₂ cuboctahedron]", "Cu": "2 O at 1.83 Å (180° apart) and 4 Br at 2.75 Å [CuO₂Br₄ octahedron, uneven bonds]", "Ta": "6 O (1 at 1.78, 4 at 1.99 and 1 at 2.24 Å) [TaO₆ octahedron, uneven bonds, angles 78 to 102°]", "O1": "2 Ta at 2.24 Å (180° apart) and 4 La at 2.75 Å", "O2": "1 Ta at 1.78 Å and 1 Cu at 1.83 Å (Ta–O–Cu 180°)", "O3": "2 Ta at 1.99 Å (156° apart) and 2 La at 2.66 Å", "Br": "4 Cu at 2.75 Å"}, "shortest_distances_of_other_pairs_Å": {"La–Ta": 3.55, "Cu–Ta": 3.61, "La–La": 3.89, "Cu–Cu": 3.89, "Ta–Ta": 3.89}, "lowest_mixture_of_other_formulas": [{"formula": "LaTa3O9", "space_group": "P2_1/m", "share_of_atoms": 0.542, "formation_energy_eV_per_atom": -3.315, "structure_is_by_analogy": true}, {"formula": "LaTaO4", "space_group": "P2_1/c", "share_of_atoms": 0.25, "formation_energy_eV_per_atom": -3.521, "structure_is_from": "the Materials Project"}, {"formula": "CuBr2", "space_group": "C2/m", "share_of_atoms": 0.125, "formation_energy_eV_per_atom": -0.443, "structure_is_from": "the Materials Project"}, {"formula": "CuO", "space_group": "C2/c", "share_of_atoms": 0.083, "formation_energy_eV_per_atom": -0.771, "structure_is_from": "the Materials Project"}], "energy_above_that_mixture_meV_per_atom": 44}, "notes_on_the_results": {"notes": ["Through its 12 O, La shares faces with 4 La and 8 Ta, and corners with 4 La. Through its 2 O and 4 Br, Cu shares edges with 4 Cu, and corners with 4 Cu (Cu–Br–Cu 180°) and 2 Ta. Through its 6 O, Ta shares faces with 4 La, and corners with 1 Cu and 5 Ta (Ta–O–Ta 156 to 180°).", "The formation energy is relative to double hcp La, fcc Cu, bcc Ta, O₂ molecules and solid Br₂.", "Without a U, the gap in r²SCAN of a compound with moments on an open d shell can be several times too narrow."]}, "run_times": {"relaxation_and_ground_state": ["r²SCAN single point, 11 runs: from 13 s (12 atoms, 144 k-points, light settings) to 37 s (24 atoms, 72 k-points, spin-polarised, light settings) on 4 vCPUs (Intel Xeon), summing to 4.2 min.", "r²SCAN single point, 6 runs (spin-polarised): from 8 s (12 atoms, 486 k-points) to 53 s (24 atoms, 400 k-points) on 16 vCPUs (Intel Xeon), summing to 2.2 min.", "r²SCAN relaxation, 2 runs (spin-polarised, 6 steps): 14 s (12 atoms, 200 k-points) and 19 s (24 atoms, 48 k-points) on 16 vCPUs (Intel Xeon).", "r²SCAN single point with band energies, 4 runs (24 atoms, spin-polarised): from 16 s (40 k-points, bands at 12 k-points) to 70 s (400 k-points, bands at 84 k-points) on 16 vCPUs (Intel Xeon), summing to 3.1 min.", "r²SCAN+SOC single point with band energies (24 atoms, 40 k-points, bands at 12 k-points): 46 s on 16 vCPUs (Intel Xeon).", "Together these used 2.0 vCPU-hours."]}}